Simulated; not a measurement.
{"stack_from_the_bottom_up": "Al-terminated CuAl2(110) | about 3 Cl atoms per nm² | Al2-terminated CuAl2(110)", "subject": "The electrical resistance and the adhesion of a join that holds foreign atoms, such as an etch, a precursor or the air leaves, as at the floor of a via in a chip's wiring.", "series": ["Conductors on both sides of about 3 Cl atoms per nm² (what changes is the conductor)", "Cl between two crystals of Al-terminated CuAl2(110) (what changes is its amount)", "About 3 foreign atoms per nm² between two crystals of Al-terminated CuAl2(110) (what changes is their element)"], "method": {"structure": "Plane-wave PAW r²SCAN in our DFT code, at 0 K, with a smooth cutoff centred on 450 eV and no spin–orbit coupling. The slab has 107 atoms and 61 Å², with vacuum beyond it and a dipole correction. Its crystals share one plane lattice, at which each bulk was relaxed along the normal. Each lead's outer planes keep that bulk's spacing, and the upper ones move as one block. The rest was relaxed with 12 k-points in the plane and 0.2 eV of Gaussian smearing, without spin.", "search": "The learned potentials PET-MAD-XS and PET-MAD proposed forms, in 1,710 relaxations and short anneals. Those varied each crystal's translation and twin, the foreign atoms' places, those of a compound's unlike atoms, and the number of each lead's atoms at its face (by whole formula units), which come from or go to its bulk. The first, independent searches ended 0.00, 0.04, 0.09 and 0.11 J/m² over PET-MAD's lowest, and others went on from their forms, so a lower one may well exist. r²SCAN relaxed 13 forms, and the lowest that kept both leads' crystals whole is given. The faces, their orientation and the repeat were chosen, and the foreign atoms were kept at the join and from forming a gas's molecules, so their loss wasn't tried.", "resistance": "Landauer transmission at zero bias between two semi-infinite perfect crystals, from plane-wave PAW DFT in our DFT code, in r²SCAN, PBEsol and LAK (the meta-GGA of Lebeda, Aschebrock and Kümmel), all on one structure. The junction's potential comes from a slab of 194 atoms, with about 15 Å or more of each crystal, k-points that span 38 Å or more, a Gaussian smearing of 0.1 eV and no search for lower electronic states. Each crystal's potential comes from a bulk run of its own. The plane waves fade out smoothly around 450 eV in r²SCAN, 390 eV in PBEsol and 570 eV in LAK. The conductance per area, G, is averaged over the electrons' energies at 300 K, with the atoms at rest, and is summed over 100 inequivalent k-points in r²SCAN, on a fixed mesh of 14×14. With G₁ and G₂ the perfect crystals' ballistic conductances, the specific resistance is 1/G − (1/G₁ + 1/G₂)/2, a formula that takes the arriving electrons' directions to be randomised. 1 fΩ m² is 10⁻¹⁵ Ω m².", "adhesion": "The work of separation is the least that was found for a cut at the join, with the foreign atoms free to take any place on either face, so a fast crack may need more. The leads' atoms only relax after each such move, though that can rebuild a face. None comes from or goes to the bulk on parting, so the faces keep any vacancies of the join. The potentials relaxed 1,038 partings, and r²SCAN their best 6. Those came from two independent searches, whose works differed by 0.04 J/m² (3.3%). They tried other places for the foreign atoms only in cuts that ran among them or within about a plane of the nearest, though then from any depth, and only relaxed the other cuts. Each half keeps the stack's plane lattice, and was shaken and relaxed by r²SCAN, with no other search for reconstructions. The energies are single points with 28 k-points and 0.15 eV of smearing, extrapolated to none, each with a search for lower electronic states, which tries other magnetic orders in r²SCAN only. PBEsol and RPBE use r²SCAN's structures, scaled evenly to their own mean volume of the two leads."}, "checks_and_errors": {"resistance": "This method missed its lab check. On sharp joins of 27 pairs of elemental metals, the main method differed from the resistances measured in cold, mostly sputtered multilayers by a factor of 1.8 on average, with 16 too high, and several off by over threefold. A magnet counted by a quarter of the sum of its two spins' resistances. Without the 4 pairs that mix most in those samples the mean factor was 1.6. Where two pairs' measurements differ by over 75%, it ordered them rightly 83% of the time. Through a layer of h-BN it was many orders of magnitude under the one measurement, whose transferred sheet may not have been in clean contact. We found no usable measurement for a conducting liner, a residue or a compound's join. As a second code, SIESTA with TBtrans repeated 88 of our smaller junctions in PBEsol, on the same structures and by the same formula. Of those, 53 had a liner or residue, and 81 were drawn at random. It gave no result on 2 more. It hadn't finished 2 more. Our DFT code's whole resistance differed from SIESTA's by a median 1.9%, and by at most 17%.", "adhesion": "Works of adhesion missed our lab check, on 12 similar pairs, nearly all with Cu. Clean cells at 0 K differed from the measurements, most of which were made hot, by 99% of their size on average (10 too high).", "our_tests_of_these_stacks": "In 12 stacks, longer leads with refined k-points moved the resistance by under 4%, but by 9% through graphene. In eight, denser k-points moved the work by under 1%. The structure is far less sure. Nearly tied forms have differed twofold in resistance. In ten such joins a repeat of 1.6 to 2 times the area, with nearly the same amount, changed the resistance by a median 11% and by up to 33%. It changed the work by a median 11% and by up to 43%, except that the weakest join's doubled. Those changes include any misses of the searches. In 12 drawn at random, a search of twice the effort from another seed ended over 0.01 J/m² lower twice and higher twice, by up to 0.09 J/m² (about 4% of a typical work). ", "limits": "A join with foreign atoms is in the lowest form that was found with the conductors' faces free to rearrange, and not as a process would leave it. Leads of one conductor are aligned or twinned, so their clean join has no ordinary grain boundary and little or no resistance, whereas two conductors' has its own. The repeat is too small for wide islands. Semilocal functionals can make an oxide or a halide conduct too well."}, "layers_in_r²SCAN": {"lower CuAl2": {"crystal": "θ phase", "surface_cells": 3, "principal_strains_in_the_plane_percent": [0.0, 0.0], "strain_along_the_normal_percent": 0.0}, "Cl": {"atoms": {"Cl": 2}, "atoms_per_nm2": 3.3, "range_of_their_heights_A": 0.41}, "upper CuAl2": {"crystal": "θ phase", "surface_cells": 3, "principal_strains_in_the_plane_percent": [0.0, 0.0], "strain_along_the_normal_percent": 0.0, "least_angle_between_its_closest_rows_and_those_of_the_crystal_below_deg": 0}, "the_conductor's_atoms_at_the_join_beyond_two_perfect_faces": 3}, "resistance": {"by_method": {"r²SCAN": {"specific_resistance_fOhm_m2": 1.43, "conductance_per_fOhm_m2": 0.3925, "perfect_crystal's_ballistic_conductance_per_fOhm_m2": 0.895, "percent_of_channels_reflected": 56.2, "change_in_the_resistance_on_every_other_k_point_percent": 0.2}, "PBEsol": {"specific_resistance_fOhm_m2": 1.32, "conductance_per_fOhm_m2": 0.4169, "perfect_crystal's_ballistic_conductance_per_fOhm_m2": 0.923, "percent_of_channels_reflected": 54.8, "change_in_the_resistance_on_every_other_k_point_percent": 0.3}, "LAK": {"specific_resistance_fOhm_m2": 1.48, "conductance_per_fOhm_m2": 0.3818, "perfect_crystal's_ballistic_conductance_per_fOhm_m2": 0.88, "percent_of_channels_reflected": 56.6, "change_in_the_resistance_on_every_other_k_point_percent": 0.4}}, "range_across_methods_as_percent_of_their_mean": 11.9, "what_it_adds_to_a_via_of_10_by_10_nm_in_r²SCAN_ohm": 14.3}, "adhesion": {"the weakest cut": {"work_of_separation_J_m2": {"r²SCAN": 1.12, "PBEsol": 1.36, "RPBE": 0.76}, "Cl_atoms_on_each_half": {"lower": 2, "upper": 0}, "outer_layers_of_each_relaxed_half_ending_at_its_face": {"lower": "11 Al + 7 Cu (over 3.3 Å) / 1 Cl / 1 Cl", "upper": "3 Al / 6 Al / 3 Al / 6 Cu + 3 Al"}, "work_functions_of_the_parted_faces_in_r²SCAN_eV": {"lower half": 4.47, "upper half": 4.38}}}, "other_low_forms": [{"r²SCAN_energy_over_the_given_form_J_m2": 0.029, "the_conductor's_atoms_at_the_join_beyond_two_perfect_faces": 6, "r²SCAN_specific_resistance_fOhm_m2": 0.986}, {"r²SCAN_energy_over_the_given_form_J_m2": 0.038, "the_conductor's_atoms_at_the_join_beyond_two_perfect_faces": 6, "r²SCAN_specific_resistance_fOhm_m2": 1.12}], "with_copper_for_comparison": {"Cu(111) | about 3 Cl atoms per nm² | Cu(111)": {"specific_resistance_fOhm_m2": {"r²SCAN": 0.393, "PBEsol": 0.374, "LAK": 0.411}, "work_of_separation_J_m2": {"r²SCAN": 1.85, "PBEsol": 2.05, "RPBE": 1.1}}}, "bonds_and_charges_in_r²SCAN": {"Cl": {"its_atoms": {"Cl": {"atoms": 2}}, "their_neighbours": {"Cl-Al": {"shortest_A": 2.33, "within_2.68_A": {"for_each_atom": 2.5, "mean_A": 2.41}}, "Cl-Cl": {"shortest_A": 2.91}, "Cl-Cu": {"shortest_A": 3.18}}, "the_leads'_atoms_that_it_touches_beyond_that_range": {"Al": {"atoms": 5}}}, "the leads' deeper relaxed planes": {"lower CuAl2": {"Al": {"atoms": 12}, "Cu": {"atoms": 6}}, "upper CuAl2": {"Al": {"atoms": 14}, "Cu": {"atoms": 6}}}}, "notes": ["From the bottom up, the repeat's layers of atoms around the Cl are 3 Al / 5 Cu + 2 Al (over 0.6 Å) / 2 Al + 2 Cu / 7 Al + 2 Cl (over 1.6 Å) / 6 Cu + 3 Al (over 1.0 Å) / 3 Al, with 1.0, 1.1, 1.9, 2.4 and 1.0 Å between their mean heights. The plane there that the fewest bonds between the leads' atoms cross has 56% as many as in the lower crystal, counting a bond as fading from 2.63 to 2.94 Å.", "On parting, 4 Al of the leads moved by over 1 Å (up to 4.0), and the work includes whatever that rebuilding gains.", "In r²SCAN, PBEsol and LAK: a crystal's potential in the slab strays from its bulk's by over 0.15 eV somewhere, so the slab may be too short."], "structure": {"about": "The relaxed slab. Its first 21 atoms and its next 27 are perfect crystal, which the lower and the upper lead continue.", "cell_A": [[8.357, 0.0, 0.0], [-4.0471, 7.3117, 0.0], [0.0, 0.0, 39.0]], "atoms_A": [["Al", 5.603, 0.054, 10.744], ["Al", -2.666, 4.929, 10.744], ["Al", 1.469, 2.492, 10.744], ["Al", 2.85, 0.109, 9.392], ["Al", 2.937, 4.983, 9.392], ["Al", -1.285, 2.546, 9.392], ["Al", 4.222, 2.437, 9.392], ["Al", 0.0, 0.0, 9.392], ["Al", 0.088, 4.874, 9.392], ["Al", 1.469, 2.492, 8.041], ["Al", 5.603, 0.054, 8.041], ["Al", -2.666, 4.929, 8.041], ["Cu", 1.425, 0.054, 7.27], ["Cu", 1.512, 4.929, 7.27], ["Cu", 5.647, 2.492, 7.27], ["Cu", -0.555, 6.147, 7.27], ["Cu", 3.58, 3.71, 7.27], ["Cu", -0.642, 1.273, 7.27], ["Al", 3.536, 1.273, 6.5], ["Al", 3.624, 6.147, 6.5], ["Al", -0.599, 3.71, 6.5], ["Cu", 3.879, 5.956, 25.798], ["Cu", 3.791, 1.081, 25.798], ["Cu", -0.343, 3.519, 25.798], ["Cu", -2.411, 4.737, 25.798], ["Cu", 1.812, 7.174, 25.798], ["Cu", 1.724, 2.3, 25.798], ["Al", 5.902, 2.3, 26.568], ["Al", 1.768, 4.737, 26.568], ["Al", -2.367, 7.174, 26.568], ["Al", 3.149, 2.354, 27.92], ["Al", -0.986, 4.792, 27.92], ["Al", 3.236, 7.229, 27.92], ["Al", 4.521, 4.683, 27.92], ["Al", 0.387, 7.12, 27.92], ["Al", 0.299, 2.246, 27.92], ["Al", 1.768, 4.737, 29.271], ["Al", -2.367, 7.174, 29.271], ["Al", 5.902, 2.3, 29.271], ["Cu", 1.812, 7.174, 30.042], ["Cu", 1.724, 2.3, 30.042], ["Cu", -2.411, 4.737, 30.042], ["Cu", 3.879, 5.956, 30.042], ["Cu", 3.791, 1.081, 30.042], ["Cu", -0.343, 3.519, 30.042], ["Al", 3.835, 3.519, 30.812], ["Al", -0.3, 5.956, 30.812], ["Al", -0.387, 1.081, 30.812], ["Al", 1.564, 7.257, 16.266], ["Al", -2.584, 4.937, 16.172], ["Al", 1.202, 2.439, 16.893], ["Cu", 1.638, 4.779, 15.762], ["Cu", 5.505, 2.496, 15.776], ["Cu", 1.44, 0.092, 15.783], ["Cu", 3.566, 1.066, 17.193], ["Cu", -0.699, 1.253, 15.762], ["Cu", -0.496, 6.145, 15.651], ["Al", 3.622, 6.121, 14.764], ["Al", -0.518, 3.665, 15.023], ["Al", 3.488, 1.283, 14.761], ["Al", 0.912, 6.15, 13.605], ["Al", 4.977, 3.722, 13.624], ["Al", 0.759, 1.325, 13.655], ["Al", 6.271, 1.241, 13.632], ["Al", -1.981, 6.096, 13.615], ["Al", 2.196, 3.653, 13.598], ["Al", 3.547, 1.279, 12.137], ["Al", 3.61, 6.149, 12.138], ["Al", -0.596, 3.704, 12.326], ["Cu", -0.563, 6.132, 11.5], ["Cu", 3.588, 3.713, 11.497], ["Cu", -0.632, 1.285, 11.511], ["Cu", 1.494, 4.916, 11.491], ["Cu", 5.673, 2.498, 11.506], ["Cu", 1.426, 0.054, 11.519], ["Al", 3.078, 2.32, 19.35], ["Al", 4.372, 4.651, 19.399], ["Al", 3.551, 3.643, 16.81], ["Al", 0.346, 2.19, 19.596], ["Al", 3.439, 7.158, 19.545], ["Al", -2.488, 7.287, 18.226], ["Al", 5.97, 2.316, 20.691], ["Al", 1.742, 4.738, 21.068], ["Al", -2.37, 7.202, 20.939], ["Cu", -2.393, 4.708, 21.623], ["Cu", 1.86, 7.2, 21.571], ["Cu", 1.786, 2.336, 21.583], ["Cu", -0.348, 3.491, 21.667], ["Cu", 3.893, 5.876, 21.579], ["Cu", 3.838, 1.059, 21.478], ["Al", -0.374, 1.076, 22.341], ["Al", 3.909, 3.46, 22.362], ["Al", -0.309, 5.966, 22.341], ["Al", 5.208, 1.104, 23.683], ["Al", 1.113, 3.577, 23.727], ["Al", -3.054, 6.023, 23.704], ["Al", -1.772, 3.435, 23.734], ["Al", 2.465, 5.91, 23.707], ["Al", 2.396, 1.028, 23.675], ["Al", 3.836, 3.517, 25.067], ["Al", -0.299, 5.964, 25.038], ["Al", -0.382, 1.076, 25.047], ["Cl", -1.834, 4.811, 18.491], ["Cl", 1.015, 5.214, 18.905], ["Al", 6.555, 1.838, 17.975], ["Al", 4.728, 0.195, 19.25], ["Cu", 3.75, 6.216, 17.205]]}, "run_times": ["r²SCAN relaxation of a bulk crystal, in our DFT code (6 atoms): 13 s on 16 vCPUs (AMD EPYC).", "r²SCAN relaxation of the bulk crystals on their common plane lattice, in our DFT code (6 atoms): 15 s on 16 vCPUs (AMD EPYC).", "search for the stack's forms with the learned potentials PET-MAD-XS and PET-MAD, 7 runs (101 to 110 atoms): 1,351 to 3,240 s each on 16 vCPUs (AMD EPYC, Intel Xeon).", "r²SCAN relaxation of the stack, in our DFT code, 13 runs (101 to 110 atoms): 88 to 426 s each on 16 vCPUs (AMD EPYC, Intel Xeon).", "r²SCAN single point of a strained bulk crystal, in our DFT code (6 atoms): 23 s on 16 vCPUs (AMD EPYC).", "r²SCAN single point, in our DFT code, 3 runs (48 to 107 atoms): 343 to 572 s each on 16 vCPUs (AMD EPYC, Intel Xeon).", "r²SCAN single point, in our DFT code, 2 runs (110 atoms): 687 to 722 s each on 32 vCPUs (Intel Xeon).", "search for the weakest cut with the learned potentials PET-MAD-XS and PET-MAD, 2 runs (107 atoms): 251 to 536 s each on 16 vCPUs (AMD EPYC).", "r²SCAN relaxation of one of the parted halves, in our DFT code, 12 runs (48 to 59 atoms): 29 to 93 s each on 16 vCPUs (AMD EPYC, Intel Xeon).", "PBEsol relaxation of a bulk crystal, in our DFT code (6 atoms): 15 s on 16 vCPUs (AMD EPYC).", "PBEsol single point, in our DFT code, 3 runs (48 to 107 atoms): 146 to 397 s each on 16 vCPUs (AMD EPYC, Intel Xeon).", "RPBE relaxation of a bulk crystal, in our DFT code (6 atoms): 29 s on 16 vCPUs (AMD EPYC).", "RPBE single point, in our DFT code, 3 runs (48 to 107 atoms): 240 to 593 s each on 16 vCPUs (Intel Xeon).", "r²SCAN transmission in our DFT code, 3 runs (194 to 197 atoms): 529 to 926 s each on 32 vCPUs (AMD EPYC, Intel Xeon).", "PBEsol transmission in our DFT code (194 atoms): 428 s on 32 vCPUs (AMD EPYC).", "LAK transmission in our DFT code (194 atoms): 889 s on 32 vCPUs (AMD EPYC)."]}